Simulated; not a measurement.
{"material": "amorphous Ge₃₄Si₂₃Se₄₃", "family": "selector and phase-change alloys", "design": {"base": "Se", "second": "Ge", "second_percent": 34, "third": "Si", "third_percent": 23, "fourth": null, "fourth_percent": 0}, "nominal_atomic_percent": {"Ge": 34.0, "Se": 43.0, "Si": 23.0}, "method": "One cell of this glass, which learned potentials quenched from the melt and DFT then relaxed. One cell's values scatter about the glass's. The melts were cooled under a load, which was chosen to bring six trial glasses near their measured densities. So fast a quench leaves more disorder than a real glass has, and the composition may really crystallise or unmix. VASP then calculated the cells in r²SCAN+rVV10 at one k-point, without spin. A cell counts as relaxed if no force is over 0.15 eV/Å. A learned potential proposes how the ions follow a strain or a field, and directions in which it slides are pinned. That can leave one cell's modulus a fifth too high. The moduli are Voigt's averages, an upper bound. Neighbours are counted within 0.4 Å of the sum of their covalent radii but not across four-membered rings, and their means are over the atoms. The mean bond length averages each kind of bond's median. The formation energy is from the elements' crystals and molecules, whose runs had their own cutoff and k-meshes, with no correction. The electrons' responses are plain r²SCAN's. The spectrum is of independent electrons on a finer mesh, with the empty bands raised by HSE06's shift. Tauc's line is fitted where α is 100,000 to 400,000 per cm. The index is at 1550 nm, from that spectrum alone. The index leaves out the defects' absorption, below the Tauc gap or under 0.25 eV in r²SCAN. A nearly gapless cell's index can be a fifth from the others'.", "check_against_measurements": {"summary": "Against measurements on chalcogenide films and glasses, this method's mean error, and its root-mean-square error in a change, were: density 3% low and 4% (32 cases, and 1 with no value); Young's modulus 14% low and 20% (32 cases); index 7% high and 11% (18 cases); dielectric constant κ 4% high and 24% (8 cases, and 2 with no value); Tauc gap 22% low and 29% (27 cases). Over amorphous materials of all sorts, they were 1% high and 2% for 50 bond lengths, and 1% high and 13% for 53 coordination numbers. Between like materials the Tauc gap did no better than predicting no change. There were too few cases to judge dielectric constant κ. No formation energy or thermal conductivity was compared.", "properties": {"density": {"bar": "met", "least_change_taken_as_resolved": "10%"}, "Young's modulus": {"bar": "missed, with an error in a change of 20%, against a bar of 13% and 44% for predicting no change", "least_change_taken_as_resolved": "22%"}, "refractive index": {"bar": "missed, with an error in a change of 11%, against a bar of 3.5% and 22% for predicting no change", "least_change_taken_as_resolved": "13%"}, "mean bond length": {"bar": "missed, with an error in a change of 2.7% among films, against a bar of 2% and 22% for predicting no change", "least_change_taken_as_resolved": "4%"}, "mean coordination number": {"bar": "missed, with an error in a change of 13% (15% among films), against a bar of 10% and 69% for predicting no change", "least_change_taken_as_resolved": "17%"}}, "failed": {"Tauc gap, between like materials": "an error in a change of 29%, against a bar of 9% and 24% for predicting no change"}}, "atoms_in_the_cell": {"Ge": 34, "Se": 43, "Si": 23}, "density_g_per_cm3": 4.183, "youngs_modulus_gpa": 40.172, "mean_coordination": 3.16, "mean_bond_length_angstrom": 2.416, "formation_energy_ev_per_atom": -0.122, "bulk_modulus_gpa": 29.939, "shear_modulus_gpa": 15.737, "failures": [], "structure_from_the_learned_potential": {"cubic_cell_side_angstrom": 13.67, "positions_angstrom": {"Ge": [[13.095, 11.208, 10.281], [12.389, 3.215, 4.109], [13.231, 6.901, 2.827], [12.278, 11.67, 2.296], [11.727, 5.564, 4.378], [4.042, 4.335, 9.942], [9.412, 5.602, 3.325], [8.248, 7.322, 1.81], [10.144, 10.713, 3.307], [10.078, 10.656, 12.875], [6.312, 13.506, 1.346], [0.701, 10.879, 12.343], [12.951, 0.002, 10.889], [10.26, 2.017, 4.126], [8.859, 11.814, 9.726], [12.225, 8.13, 0.872], [2.366, 12.638, 3.918], [2.97, 0.049, 7.853], [12.65, 2.45, 7.953], [7.105, 13.222, 12.667], [1.785, 9.564, 1.841], [6.936, 2.312, 1.48], [5.523, 3.785, 13.66], [13.408, 10.229, 0.766], [11.096, 13.031, 12.578], [5.421, 11.463, 3.388], [10.478, 9.979, 7.506], [9.152, 0.833, 12.087], [8.076, 10.051, 7.975], [9.18, 2.342, 0.416], [10.814, 10.333, 10.488], [10.007, 9.103, 1.281], [2.146, 1.568, 6.062], [9.64, 2.252, 10.054]], "Se": [[11.533, 9.322, 5.315], [5.706, 9.234, 2.328], [3.131, 1.194, 3.93], [3.277, 11.655, 1.923], [2.309, 5.098, 4.875], [5.025, 6.671, 9.921], [10.915, 4.105, 0.67], [3.616, 11.12, 5.393], [10.892, 4.848, 9.891], [8.021, 2.36, 8.221], [11.089, 8.184, 9.153], [4.936, 7.825, 5.928], [5.335, 0.075, 11.114], [12.213, 6.101, 6.661], [5.109, 4.176, 6.784], [8.43, 7.779, 4.372], [7.806, 10.979, 11.936], [1.756, 4.85, 8.394], [1.932, 12.922, 12.642], [0.095, 1.387, 0.963], [10.308, 0.09, 5.57], [1.084, 9.026, 7.026], [6.479, 3.569, 11.414], [13.107, 12.231, 7.369], [7.344, 11.282, 5.911], [5.283, 0.338, 7.28], [5.535, 5.735, 3.19], [2.684, 7.803, 0.222], [3.238, 3.083, 13.658], [2.524, 1.439, 9.758], [4.513, 10.217, 12.209], [4.933, 10.426, 8.551], [5.721, 6.185, 13.585], [0.777, 5.007, 1.705], [12.801, 6.867, 12.562], [8.423, 7.052, 11.441], [0.286, 3.51, 11.48], [8.583, 12.773, 2.137], [1.456, 8.147, 3.733], [6.688, 2.567, 3.881], [11.284, 0.727, 8.985], [1.944, 8.152, 10.144], [8.133, 6.181, 7.627]], "Si": [[12.761, 3.247, 1.758], [6.154, 7.778, 3.992], [0.854, 2.933, 9.377], [13.443, 10.496, 5.877], [5.368, 11.819, 6.811], [1.139, 6.078, 13.265], [11.891, 13.665, 1.092], [12.565, 13.495, 5.505], [4.485, 5.712, 5.196], [8.593, 3.662, 4.622], [2.387, 4.464, 11.997], [2.447, 9.27, 12.051], [9.42, 6.564, 9.453], [0.04, 12.017, 4.114], [8.926, 4.058, 6.987], [9.998, 0.892, 2.059], [2.871, 3.789, 6.649], [6.423, 5.886, 11.44], [3.022, 11.604, 9.134], [13.49, 1.907, 5.788], [11.196, 4.32, 7.652], [3.674, 12.198, 11.337], [1.201, 10.089, 9.076]]}}, "structure_relaxed_by_dft": {"cubic_cell_side_angstrom": 13.724, "positions_angstrom": {"Ge": [[13.157, 11.281, 10.361], [12.461, 3.286, 4.07], [13.161, 6.902, 2.71], [12.744, 11.692, 2.131], [11.703, 5.609, 4.242], [3.981, 4.272, 10.073], [9.362, 5.676, 3.32], [8.316, 7.39, 1.722], [10.604, 10.628, 2.732], [10.175, 10.629, 12.693], [6.657, 13.211, 1.471], [0.666, 10.749, 12.423], [13.028, 0.034, 11.008], [10.332, 2.071, 4.129], [8.549, 11.685, 9.736], [12.46, 8.21, 0.743], [2.417, 12.841, 3.973], [2.997, 0.126, 7.907], [12.642, 2.565, 7.938], [7.178, 13.007, 12.781], [2.482, 9.355, 2.054], [6.973, 2.047, 1.582], [5.508, 3.424, 13.713], [0.319, 10.044, 0.96], [11.101, 13.034, 12.592], [5.48, 11.822, 3.332], [10.253, 10.075, 7.728], [9.113, 0.665, 11.995], [7.83, 9.732, 8.088], [9.2, 2.032, 0.445], [10.854, 10.53, 10.23], [10.141, 9.009, 0.873], [2.187, 1.732, 6.18], [9.512, 2.544, 10.243]], "Se": [[11.17, 10.071, 5.395], [5.931, 9.54, 2.284], [3.131, 1.366, 4.045], [3.43, 12.255, 1.928], [2.336, 5.289, 4.985], [5.021, 6.582, 10.248], [10.797, 3.987, 0.684], [3.368, 11.357, 5.629], [11.099, 4.976, 9.746], [8.094, 2.356, 8.134], [11.087, 8.199, 9.225], [4.998, 8.108, 5.905], [5.324, 13.707, 11.373], [12.193, 6.271, 6.483], [5.149, 4.41, 6.875], [8.525, 7.909, 4.307], [7.777, 10.739, 12.083], [1.789, 4.934, 8.514], [1.841, 12.861, 12.725], [0.075, 1.422, 0.869], [10.386, 0.279, 5.722], [0.735, 9.146, 7.035], [6.413, 3.323, 11.43], [13.224, 12.573, 7.449], [7.312, 11.173, 6.052], [5.344, 0.36, 7.374], [5.561, 5.928, 3.277], [2.788, 7.563, 13.691], [3.166, 2.893, 13.704], [2.377, 1.445, 9.849], [4.446, 10.212, 12.258], [4.861, 10.559, 8.634], [6.0, 5.779, 0.117], [0.709, 4.984, 1.646], [12.91, 6.889, 12.49], [8.512, 6.791, 11.571], [0.146, 3.412, 11.506], [8.901, 12.605, 2.649], [1.136, 8.1, 3.792], [6.667, 2.551, 3.957], [11.3, 0.976, 9.197], [1.999, 8.224, 9.994], [8.155, 6.22, 7.657]], "Si": [[12.746, 3.247, 1.69], [6.227, 8.026, 3.962], [0.79, 3.009, 9.376], [13.307, 10.804, 5.966], [5.319, 11.884, 6.818], [1.136, 5.983, 13.222], [12.03, 13.631, 1.019], [12.631, 13.707, 5.527], [4.508, 5.962, 5.286], [8.595, 3.69, 4.578], [2.282, 4.275, 12.04], [2.433, 9.172, 12.012], [9.455, 6.567, 9.494], [0.078, 12.205, 4.158], [8.952, 4.083, 6.962], [10.186, 0.739, 2.152], [2.928, 3.947, 6.717], [6.499, 5.645, 11.619], [2.966, 11.722, 9.155], [13.591, 2.043, 5.794], [11.235, 4.464, 7.516], [3.593, 12.197, 11.421], [1.136, 10.185, 9.05]]}}, "run_times": ["melt and quench on a learned NEP in LAMMPS, and an anneal on PET-MAD-S 1.6, 6 runs (100 atoms): 1,174 to 1,464 s each on 4 vCPUs (AMD EPYC).", "r²SCAN+rVV10 relaxation in VASP, 6 runs (100 atoms): 364 to 1,359 s each on 16 vCPUs (AMD EPYC, Intel Xeon).", "r²SCAN response to a field in VASP, 3 runs (100 atoms): 973 to 4,907 s each on 16 vCPUs (AMD EPYC, Intel Xeon).", "r²SCAN+rVV10 force constants in VASP, 3 runs (100 atoms): 519 to 709 s each on 16 vCPUs (AMD EPYC).", "r²SCAN+rVV10 elastic constants in VASP, 6 runs (100 atoms): 682 to 942 s each on 16 vCPUs (AMD EPYC, Intel Xeon).", "HSE06 levels in VASP, 4 runs (100 atoms): 114 to 187 s each on 16 vCPUs (AMD EPYC, Intel Xeon).", "r²SCAN optical spectrum in VASP, 4 runs (100 atoms): 307 to 942 s each on 16 vCPUs (Intel Xeon).", "r²SCAN response to a field in VASP, with no result: 48 s on 16 vCPUs (Intel Xeon)."]}